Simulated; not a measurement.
{"formula": "VBe12", "space_group": "I4/mmm", "property": "shifts of the vibrations at Γ with pressure", "method": {"name": "harmonic modes at Γ, from force constants by displacements in r²SCAN, in cells with 2% less and more volume, with the shape and atoms relaxed, in the same magnetic order", "program": "The DFT code, with our own scripts for the modes and their slopes", "known_error": "In our only test on a metal, Sb, the slope was nearly twice the measured one, while in 14 insulators without moments, half of 62 measured slopes, all under 10 cm⁻¹ per GPa, were met within 0.4."}, "notes": ["A Grüneisen parameter is −d ln ν/d ln V, and a slope is that times the frequency over the bulk modulus, both at zero pressure and 0 K.", "In our tests on 20 non-magnetic metals in r²SCAN, 1.5 times the k-points along each axis changed the highest line's Grüneisen parameter by 3% or less in 18, and by 10 and 14% in the other two.", "In our tests, two codes' Grüneisen parameters differed by up to 0.15 for lines above 170 cm⁻¹, and mostly by up to 0.4 for those from 90 to 150, and none under 90 was compared.", "The k-points can move a metal's low modes far: in our tests a denser mesh raised one by half in one metal, and made a large imaginary one real in another.", "The remaining notes are on the crystal's structure and ground state.", "r²SCAN can give a metal moments that are too large, or that the real one lacks, and can choose the wrong order."], "caution": "Some of these results are doubtful; see the notes after them.", "values": {"highest_mode_slope_cm-1_per_GPa": 7.9, "highest_mode_gruneisen_parameter": 1.19, "least_gruneisen_parameter_of_modes_from_50_cm-1": 0.9, "modes": [{"frequency_cm-1": 293, "symmetry": "A2u", "allowed_in": "infrared", "gruneisen_parameter": 1.31, "slope_cm-1_per_GPa": 2.9, "kinetic_energy_and_motion": "V 58%, Be 42%"}, {"frequency_cm-1": 298, "symmetry": "B1g", "allowed_in": "Raman", "gruneisen_parameter": 1.2, "slope_cm-1_per_GPa": 2.7, "kinetic_energy_and_motion": "Be 100%"}, {"frequency_cm-1": 301, "symmetry": "Eu", "allowed_in": "infrared", "gruneisen_parameter": 1.54, "slope_cm-1_per_GPa": 3.5, "kinetic_energy_and_motion": "V 66%, Be 34%"}, {"frequency_cm-1": 329, "symmetry": "B2u", "allowed_in": "neither Raman nor infrared", "gruneisen_parameter": 1.7, "slope_cm-1_per_GPa": 4.2, "kinetic_energy_and_motion": "Be 100%"}, {"frequency_cm-1": 355, "symmetry": "Eg", "allowed_in": "Raman", "gruneisen_parameter": 1.21, "slope_cm-1_per_GPa": 3.3, "kinetic_energy_and_motion": "Be 100%"}, {"frequency_cm-1": 397, "symmetry": "B1u", "allowed_in": "neither Raman nor infrared", "gruneisen_parameter": 1.06, "slope_cm-1_per_GPa": 3.2, "kinetic_energy_and_motion": "Be 100%"}, {"frequency_cm-1": 411, "symmetry": "Eu", "allowed_in": "infrared", "gruneisen_parameter": 1.07, "slope_cm-1_per_GPa": 3.3, "kinetic_energy_and_motion": "Be 99%"}, {"frequency_cm-1": 432, "symmetry": "A2u", "allowed_in": "infrared", "gruneisen_parameter": 0.96, "slope_cm-1_per_GPa": 3.2, "kinetic_energy_and_motion": "Be 91%"}, {"frequency_cm-1": 468, "symmetry": "Eu", "allowed_in": "infrared", "gruneisen_parameter": 1.17, "slope_cm-1_per_GPa": 4.2, "kinetic_energy_and_motion": "Be 100%"}, {"frequency_cm-1": 493, "symmetry": "B2u", "allowed_in": "neither Raman nor infrared", "gruneisen_parameter": 0.9, "slope_cm-1_per_GPa": 3.4, "kinetic_energy_and_motion": "Be 100%"}, {"frequency_cm-1": 512, "symmetry": "B2g", "allowed_in": "Raman", "gruneisen_parameter": 1.22, "slope_cm-1_per_GPa": 4.7, "kinetic_energy_and_motion": "Be 100%"}, {"frequency_cm-1": 524, "symmetry": "A2u", "allowed_in": "infrared", "gruneisen_parameter": 1.13, "slope_cm-1_per_GPa": 4.5, "kinetic_energy_and_motion": "Be 99%"}, {"frequency_cm-1": 531, "symmetry": "A2g", "allowed_in": "neither Raman nor infrared", "gruneisen_parameter": 1.15, "slope_cm-1_per_GPa": 4.7, "kinetic_energy_and_motion": "Be 100%"}, {"frequency_cm-1": 539, "symmetry": "Eu", "allowed_in": "infrared", "gruneisen_parameter": 1.14, "slope_cm-1_per_GPa": 4.7, "kinetic_energy_and_motion": "Be 100%"}, {"frequency_cm-1": 540, "symmetry": "Eg", "allowed_in": "Raman", "gruneisen_parameter": 1.18, "slope_cm-1_per_GPa": 4.8, "kinetic_energy_and_motion": "Be 100%"}, {"frequency_cm-1": 558, "symmetry": "A1g", "allowed_in": "Raman", "gruneisen_parameter": 1.2, "slope_cm-1_per_GPa": 5.1, "kinetic_energy_and_motion": "Be 100%"}, {"frequency_cm-1": 572, "symmetry": "A1u", "allowed_in": "neither Raman nor infrared", "gruneisen_parameter": 1.03, "slope_cm-1_per_GPa": 4.5, "kinetic_energy_and_motion": "Be 100%"}, {"frequency_cm-1": 586, "symmetry": "B1g", "allowed_in": "Raman", "gruneisen_parameter": 1.34, "slope_cm-1_per_GPa": 6.0, "kinetic_energy_and_motion": "Be 100%"}, {"frequency_cm-1": 597, "symmetry": "A1g", "allowed_in": "Raman", "gruneisen_parameter": 1.51, "slope_cm-1_per_GPa": 6.8, "kinetic_energy_and_motion": "Be 100%"}, {"frequency_cm-1": 615, "symmetry": "B1u", "allowed_in": "neither Raman nor infrared", "gruneisen_parameter": 1.02, "slope_cm-1_per_GPa": 4.8, "kinetic_energy_and_motion": "Be 100%"}, {"frequency_cm-1": 616, "symmetry": "A2g", "allowed_in": "neither Raman nor infrared", "gruneisen_parameter": 1.06, "slope_cm-1_per_GPa": 5.0, "kinetic_energy_and_motion": "Be 100%"}, {"frequency_cm-1": 631, "symmetry": "Eu", "allowed_in": "infrared", "gruneisen_parameter": 1.06, "slope_cm-1_per_GPa": 5.1, "kinetic_energy_and_motion": "Be 100%"}, {"frequency_cm-1": 689, "symmetry": "B2u", "allowed_in": "neither Raman nor infrared", "gruneisen_parameter": 1.15, "slope_cm-1_per_GPa": 6.0, "kinetic_energy_and_motion": "Be 100%"}, {"frequency_cm-1": 708, "symmetry": "B2g", "allowed_in": "Raman", "gruneisen_parameter": 1.16, "slope_cm-1_per_GPa": 6.2, "kinetic_energy_and_motion": "Be 100%"}, {"frequency_cm-1": 739, "symmetry": "A2u", "allowed_in": "infrared", "gruneisen_parameter": 1.07, "slope_cm-1_per_GPa": 6.0, "kinetic_energy_and_motion": "Be 100%"}, {"frequency_cm-1": 746, "symmetry": "Eu", "allowed_in": "infrared", "gruneisen_parameter": 1.19, "slope_cm-1_per_GPa": 6.8, "kinetic_energy_and_motion": "Be 100%"}, {"frequency_cm-1": 881, "symmetry": "Eu", "allowed_in": "infrared", "gruneisen_parameter": 1.19, "slope_cm-1_per_GPa": 7.9, "kinetic_energy_and_motion": "Be 100%"}], "bulk_modulus_GPa": 132, "percent_change_of_axes_for_1_percent_of_volume": {"a": 0.32, "c": 0.35}}, "structure": {"cell": {"a": 7.213, "c": 4.139}, "sites": [["V", "2a", 0, 0, 0], ["Be", "8f", 0.25, 0.25, 0.25], ["Be", "8i", 0.3488, 0, 0], ["Be", "8j", 0.2884, 0.5, 0]], "relaxed_in": "r²SCAN", "starting_structure": "a calculated one from the Materials Project"}, "ground_state": {"method": "r²SCAN", "program": "dft", "energy_above_hull_meV_per_atom": 0, "magnetic_order": "antiferromagnetic"}, "notes_on_the_results": {"notes": ["If it's really a metal, free electrons largely hide the infrared lines.", "A separate calculation of its harmonic spectrum, by frozen waves, found no imaginary mode at its own wavevectors."]}, "run_times": {"this_property": ["r²SCAN relaxation in a fixed cell, 5 runs (26 atoms, 400 k-points, spin-polarised): from 14 s to 19 s (both of those: 3 steps) on 16 vCPUs (AMD EPYC), summing to 82 s.", "r²SCAN finite-difference Γ-point phonons with their ground state, 3 runs (26 atoms, 400 k-points, spin-polarised): 12 to 14 min each on 16 vCPUs (Intel Xeon), summing to 39 min.", "Together these used 11 vCPU-hours."]}}